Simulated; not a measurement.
{"title": "The residual resistivity of Al3Sc (L12) with O between the sites, 5.8 for each 100 of all its sites", "composition, at.%": {"Sc": 23.6, "Al": 70.9, "O": 5.5}, "the perfect crystal": "Al3Sc (L12), Pm-3m (221)", "series": ["The residual resistivity of Al3Sc (L12) with O between the sites", "The residual resistivity of Al3Sc (L12) with defects, about 6 for each 100 of all the crystal's sites", "The residual resistivity of conductors with O between the sites, about 6 for each 100 of all the crystal's sites"], "method": "The Kubo–Greenwood formula, summed by our own script on the levels and velocities of plane-wave PAW DFT in VASP 6.6.1, in r²SCAN, PBEsol and LDA, all on structures that PBEsol relaxed at 520 eV on 2×2×2 k-points. Each method has one self-consistent run on each cell, on 8 other inequivalent k-points, at 400 eV, with a Gaussian smearing of 0.1 eV and the PBE PAW datasets O, Al and Sc_sv. The runs have no spin, and no moments were tried. A periodic cell conducts perfectly by itself, so each one's conductivity, as a mean over directions, was summed with an added scattering rate η of 0.1 to 0.5 eV (a Lorentzian's half width), and fitted to 1/(ρ + aη) + cη. The result is the cells' mean ρ, and the extrapolation is our own. The atoms are at rest, so it leaves out phonons, as well as grain boundaries, surfaces, spin–orbit coupling and localisation beyond the cell.", "structures found by": "Three supercells of different shapes each had 52 Sc and 156 Al sites. In each, 12 O atoms were put at random, but at least 2.45 Å apart, on images of one place. That place is the lowest that the learned potential PET-MAD found for a lone one, by relaxing it from 5 holes and points between neighbours. Each cell was shaken and relaxed on PET-MAD, and PBEsol then relaxed its atoms and its cell. The disorder is frozen in, and wasn't annealed. We didn't calculate whether the crystal would hold so much, or would hold it in this form, so a real film may instead have other defects, clusters or a second phase.", "our tests": "We compared about 680 of our results with about 3 defects for each 100 sites, in PBEsol, with the dilute limit by another method and program, which they needn't match exactly. In hosts with ample carriers, about 530 defects with no spin gave a median of 0.99 times that limit, with four fifths between 0.78 and 1.22 times, and all between 0.3 and 2.5. Another 70 weak scatterers, whose limit is under 5 µΩ·cm, gave 0.8 to 2.3 times, and 34 that were run with spin 0.2 to 1.9. In semimetals and other hosts with few carriers, 46 gave 0.1 to 3.3 times. That leaves out the cases that we call unresolved and ten whose guests lay in another place, and no larger amount was compared. The functionals share these errors, so their spread is no bound on them.", "lab check": "This method narrowly passed its lab check on crystals. r²SCAN (or PBEsol, for three with moments) was off by a factor of 1.32 on average, where our limit for passing is 1.35, against the measured residual resistivities of 21 crystals with 2 to 26% of vacancies or solutes. It gave 0.6 to 1.3 times the measured value, but 3.5 times for one nitride whose perfect crystal is unstable. It put in the right order all ten pairs that differ only in amount, and whose measured values differ by over 20%. None had interstitials or exchanged atoms, and none was of NiAl, TiN, Ru, Mo, Rh or Ir.", "results": {"r²SCAN": {"the residual resistivity, in µΩ·cm": 84.6, "the same from each cell alone, µΩ·cm": [73.9, 82.0, 97.7], "the same from η of 0.2 to 0.6 eV, µΩ·cm": 89.3, "the same for the perfect crystal, which should give zero, µΩ·cm": 0.2, "states at the Fermi level, per eV and atom": 0.32, "the perfect crystal's states there": 0.29}, "PBEsol": {"the residual resistivity, in µΩ·cm": 84.9, "the same from each cell alone, µΩ·cm": [74.4, 82.6, 97.5], "the same from η of 0.2 to 0.6 eV, µΩ·cm": 89.4, "the same for the perfect crystal, which should give zero, µΩ·cm": 0.3, "states at the Fermi level, per eV and atom": 0.35, "the perfect crystal's states there": 0.31}, "LDA": {"the residual resistivity, in µΩ·cm": 85.5, "the same from each cell alone, µΩ·cm": [75.0, 83.4, 98.1], "the same from η of 0.2 to 0.6 eV, µΩ·cm": 90.0, "the same for the perfect crystal, which should give zero, µΩ·cm": 0.3, "states at the Fermi level, per eV and atom": 0.35, "the perfect crystal's states there": 0.31}}, "the methods' range, as % of their mean": 1, "the resistivity over the number of defects for each 100 of all the sites, µΩ·cm": {"r²SCAN": 15, "PBEsol": 15, "LDA": 15}, "each element's rough share of the states at the Fermi level within the atoms' spheres, in r²SCAN, %": {"Sc": 67, "Al": 30, "O": 3}, "the relaxed cells, in PBEsol": {"density, g/cm³": 3.07, "the perfect crystal's density, g/cm³": 3.08, "swelling over the perfect crystal with as many sites, % by volume (unsure by 0.5 points or more)": 3.5, "a guest's mean number of host atoms within 1.25 times its distance from the second nearest": {"Al": 3.0, "Sc": 1.0}, "the largest principal strain of any cell against the perfect crystal, at equal volumes, % (unsure by up to 2 points)": 0.2, "rms move of the atoms from their sites, Å": 0.09, "shortest and typical distance from an atom of the first element to the nearest of the second, Å": {"O–O": [2.73, 3.74], "O–Sc": [2.07, 2.12], "O–Al": [1.81, 1.83], "Sc–Sc": [3.89, 4.02], "Sc–Al": [2.75, 2.84], "Al–Al": [2.73, 2.84]}}, "the first cell": {"vectors, Å": [[0.014, 8.254, -12.38], [0.028, 12.365, 8.242], [16.496, 0.034, 0.005]], "atoms, Å": [["O", 9.48, 11.19, 7.11], ["O", 13.59, 7.03, -3.05], ["O", 9.4, 11.18, 2.87], ["O", 11.0, 5.3, -1.12], ["O", 13.64, 9.47, -11.19], ["O", 1.26, 11.19, 7.03], ["O", 9.47, 7.08, -5.28], ["O", 15.28, 5.41, 1.12], ["O", 7.1, 13.54, -2.92], ["O", 7.06, 15.29, -7.04], ["O", 15.38, 9.51, 3.0], ["O", 15.4, 9.61, -1.17], ["Al", 0.06, 10.36, -10.29], ["Al", 2.12, 8.25, -10.33], ["Al", 2.11, 2.07, -0.01], ["Al", 0.02, 6.24, -2.12], ["Al", 2.09, 4.14, -2.09], ["Al", 2.12, 6.18, -4.15], ["Al", 0.1, 6.22, 2.11], ["Al", 2.05, 4.14, 2.07], ["Al", 2.08, 6.18, -0.02], ["Al", 0.04, 10.31, -6.22], ["Al", 2.12, 8.25, -6.24], ["Al", 2.09, 10.31, -8.26], ["Al", 0.23, 10.37, -2.17], ["Al", 2.12, 8.25, -2.12], ["Al", 2.12, 10.31, -4.21], ["Al", 0.15, 10.39, 1.99], ["Al", 2.08, 8.29, 2.05], ["Al", 2.12, 10.36, -0.05], ["Al", 16.43, 10.27, 6.17], ["Al", 2.08, 16.47, -6.15], ["Al", 2.07, 10.35, 4.09], ["Al", 16.51, 14.43, -6.16], ["Al", 2.08, 12.35, -6.2], ["Al", 2.09, 14.41, -8.23], ["Al", 16.52, 14.47, -2.06], ["Al", 2.1, 12.43, -2.07], ["Al", 2.09, 14.42, -4.13], ["Al", 0.05, 14.48, 2.03], ["Al", 2.12, 12.42, 2.05], ["Al", 2.11, 14.45, -0.02], ["Al", 0.06, 2.08, -2.11], ["Al", 2.16, 12.52, 6.13], ["Al", 2.12, 14.48, 4.07], ["Al", 0.08, 18.53, -2.1], ["Al", 2.11, 16.45, -2.07], ["Al", 2.16, 18.5, -4.02], ["Al", 0.09, 6.19, -6.24], ["Al", 2.1, 4.15, -6.21], ["Al", 2.1, 6.18, -8.29], ["Al", 4.13, 10.33, -10.31], ["Al", 6.18, 8.29, -10.29], ["Al", 6.16, 2.09, 0.01], ["Al", 4.14, 6.19, -2.07], ["Al", 6.16, 4.15, -2.06], ["Al", 6.21, 6.18, -4.13], ["Al", 4.09, 6.19, 2.05], ["Al", 6.17, 4.11, 2.07], ["Al", 6.16, 6.2, 0.01], ["Al", 4.16, 10.31, -6.21], ["Al", 6.22, 8.23, -6.21], ["Al", 6.19, 10.32, -8.25], ["Al", 4.1, 10.3, -2.09], ["Al", 6.17, 8.25, -2.05], ["Al", 6.17, 10.34, -4.13], ["Al", 4.12, 10.33, 2.06], ["Al", 6.13, 8.21, 2.09], ["Al", 6.16, 10.31, -0.02], ["Al", 4.13, 10.34, 6.2], ["Al", 6.15, 16.64, -6.16], ["Al", 6.16, 10.29, 4.1], ["Al", 4.1, 14.44, -6.21], ["Al", 6.19, 12.36, -6.18], ["Al", 6.11, 6.14, 4.03], ["Al", 4.14, 14.43, -2.09], ["Al", 6.13, 12.25, -2.05], ["Al", 6.18, 14.47, -4.22], ["Al", 4.16, 14.46, 2.04], ["Al", 6.18, 12.38, 2.03], ["Al", 6.21, 14.45, -0.01], ["Al", 4.16, 2.11, -2.06], ["Al", 6.21, 12.36, 6.18], ["Al", 6.17, 14.46, 4.12], ["Al", 4.2, 18.57, -2.06], ["Al", 6.22, 16.52, -2.06], ["Al", 6.24, 18.58, -4.12], ["Al", 4.16, 6.19, -6.21], ["Al", 6.21, 16.48, 2.05], ["Al", 6.19, 6.2, -8.27], ["Al", 8.25, 10.33, -10.3], ["Al", 10.36, 8.26, -10.31], ["Al", 10.3, 2.06, 0.01], ["Al", 8.21, 6.19, -2.07], ["Al", 10.26, 3.93, -2.12], ["Al", 10.34, 6.07, -4.01], ["Al", 8.18, 6.16, 2.11], ["Al", 10.26, 4.15, 2.08], ["Al", 10.2, 6.28, 0.21], ["Al", 8.25, 10.28, -6.2], ["Al", 10.33, 8.39, -6.24], ["Al", 10.31, 10.33, -8.26], ["Al", 8.25, 10.34, -2.04], ["Al", 10.34, 8.28, -2.04], ["Al", 10.35, 10.31, -4.11], ["Al", 8.06, 10.27, 1.99], ["Al", 10.29, 8.29, 2.1], ["Al", 10.31, 10.34, -0.01], ["Al", 8.18, 10.31, 6.11], ["Al", 10.33, 16.45, -6.15], ["Al", 10.36, 10.34, 4.23], ["Al", 8.38, 14.38, -6.11], ["Al", 10.36, 12.36, -6.2], ["Al", 10.31, 14.41, -8.22], ["Al", 8.4, 14.48, -2.02], ["Al", 10.34, 12.39, -2.05], ["Al", 10.35, 14.44, -4.08], ["Al", 8.27, 14.44, 2.03], ["Al", 10.4, 12.48, 2.03], ["Al", 10.36, 14.45, 0.01], ["Al", 8.19, 2.04, -2.05], ["Al", 10.34, 12.5, 6.1], ["Al", 10.34, 14.41, 4.02], ["Al", 8.29, 18.57, -2.06], ["Al", 10.36, 16.51, -2.03], ["Al", 10.41, 18.52, -3.97], ["Al", 8.16, 6.15, -6.22], ["Al", 10.32, 16.48, 2.04], ["Al", 10.3, 6.21, -8.26], ["Al", 12.28, 10.33, -10.23], ["Al", 14.49, 8.15, -10.21], ["Al", 14.49, 2.19, -0.13], ["Al", 12.29, 6.23, -2.06], ["Al", 14.39, 4.2, -2.1], ["Al", 14.54, 6.17, -4.34], ["Al", 12.3, 6.21, 2.1], ["Al", 14.44, 4.08, 2.11], ["Al", 14.34, 6.33, -0.16], ["Al", 12.44, 10.37, -6.19], ["Al", 14.5, 8.28, -6.2], ["Al", 14.47, 10.32, -8.2], ["Al", 12.4, 10.32, -2.03], ["Al", 14.47, 8.34, -2.1], ["Al", 14.52, 10.32, -4.14], ["Al", 12.38, 10.36, 2.13], ["Al", 14.42, 8.23, 2.07], ["Al", 14.42, 10.42, 0.15], ["Al", 12.43, 10.3, 6.21], ["Al", 14.44, 16.49, -6.2], ["Al", 14.41, 10.39, 4.27], ["Al", 12.39, 14.43, -6.18], ["Al", 14.46, 12.4, -6.18], ["Al", 14.45, 14.47, -8.24], ["Al", 12.42, 14.45, -2.06], ["Al", 14.46, 12.42, -2.06], ["Al", 14.45, 14.44, -4.11], ["Al", 12.44, 14.45, 2.04], ["Al", 14.49, 12.48, 2.07], ["Al", 14.47, 14.48, -0.02], ["Al", 12.39, 2.1, -2.05], ["Al", 14.54, 12.42, 6.2], ["Al", 14.49, 14.48, 4.12], ["Al", 12.45, 18.6, -2.02], ["Al", 14.46, 16.52, -2.06], ["Al", 14.53, 18.57, -4.12], ["Al", 12.4, 6.19, -6.19], ["Al", 14.48, 16.49, 2.02], ["Al", 14.45, 6.2, -8.2], ["Sc", 0.04, 0.05, 0.03], ["Sc", 0.03, 4.14, -4.15], ["Sc", 0.04, 4.11, -0.07], ["Sc", 0.05, 8.25, -8.29], ["Sc", 0.14, 8.25, -4.25], ["Sc", 0.14, 8.28, -0.07], ["Sc", 0.08, 8.19, 4.19], ["Sc", 0.04, 12.35, -8.19], ["Sc", 0.03, 12.36, -4.13], ["Sc", 0.07, 12.46, 0.02], ["Sc", 0.06, 12.5, 4.06], ["Sc", 16.51, 16.44, -4.1], ["Sc", 0.05, 16.5, -0.03], ["Sc", 4.21, 8.3, -12.35], ["Sc", 4.14, 4.15, -4.14], ["Sc", 4.13, 4.14, 0.0], ["Sc", 4.15, 8.25, -8.26], ["Sc", 4.16, 8.25, -4.15], ["Sc", 4.12, 8.25, -0.01], ["Sc", 4.03, 8.28, 4.11], ["Sc", 4.14, 12.38, -8.25], ["Sc", 4.08, 12.36, -4.17], ["Sc", 4.16, 12.39, -0.02], ["Sc", 4.15, 12.39, 4.12], ["Sc", 4.17, 16.5, -4.14], ["Sc", 4.17, 16.49, -0.03], ["Sc", 8.21, 8.31, -12.32], ["Sc", 8.21, 4.05, -4.1], ["Sc", 8.16, 4.09, 0.03], ["Sc", 8.24, 8.29, -8.32], ["Sc", 8.21, 8.3, -4.07], ["Sc", 8.23, 8.26, 0.02], ["Sc", 8.27, 8.25, 4.13], ["Sc", 8.27, 12.3, -8.24], ["Sc", 8.31, 12.32, -4.17], ["Sc", 8.25, 12.38, 0.0], ["Sc", 8.18, 12.44, 4.07], ["Sc", 8.31, 16.53, -4.05], ["Sc", 8.28, 16.51, -0.01], ["Sc", 12.44, 12.37, 8.23], ["Sc", 12.36, 4.06, -4.22], ["Sc", 12.29, 4.12, 0.01], ["Sc", 12.36, 8.25, -8.15], ["Sc", 12.42, 8.36, -4.17], ["Sc", 12.33, 8.35, 0.13], ["Sc", 12.28, 8.26, 4.16], ["Sc", 12.41, 12.38, -8.27], ["Sc", 12.41, 12.37, -4.11], ["Sc", 12.4, 12.39, 0.01], ["Sc", 12.48, 12.42, 4.17], ["Sc", 12.41, 16.52, -4.12], ["Sc", 12.41, 16.52, 0.0]]}, "run_times": ["relaxations with the learned potential PET-MAD, and not DFT, 5 runs (57 to 220 atoms): 27 to 47 s each on 4 vCPUs (AMD EPYC, Intel Xeon).", "PBEsol relaxation, in VASP, 4 runs (208 to 220 atoms): 497 to 4,570 s each on 32 vCPUs (AMD EPYC, Intel Xeon).", "r²SCAN single point with optical matrix elements, in VASP, 6 runs (208 to 220 atoms): 1,599 to 3,751 s each on 32 vCPUs (AMD EPYC, Intel Xeon).", "PBEsol single point with optical matrix elements, in VASP, 6 runs (208 to 220 atoms): 833 to 2,760 s each on 32 vCPUs (AMD EPYC).", "LDA single point with optical matrix elements, in VASP, 6 runs (208 to 220 atoms): 1,334 to 2,319 s each on 32 vCPUs (AMD EPYC)."]}